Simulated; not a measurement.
{"step": "Al(hfac)Cl* → AlCl* + hfac*", "abbreviations": {"hfac": "hexafluoroacetylacetonate, C5HO2F6"}, "face": "θ-CuAl₂(101)", "about": "Part of a network of reactions for the thermal atomic layer deposition of CuAl2 on itself. The slab was cut from the crystal at rev-vdW-DF2's lattice (a = 6.044, c = 4.870 Å), and is 6.3 Å thick, with its lowest 42% of atoms held and Al and Cu outermost. In rev-vdW-DF2 its surface energy is 20% above that of the lowest face that was tried, (001), at chemical potentials midway between those of the film's equilibria with its two neighbouring solids. In rev-vdW-DF2's tests of this slab with Cl, CO and an adatom, a finer k-mesh than the energies' moved an energy of adsorption by up to 0.03 eV (2.5%), a wider cell (where the site was the same) by 0.01 eV (1.1%), and more held layers by 0.11 eV (10.4%), where the percentages are of those energies' mean size. By rev-vdW-DF2's static energies this ending would take up more Al even at the film's Al-poor limit, so a lone fragment here binds to a face that would probably be partly covered. The film is taken to be this form of the crystal, though it may grow in another, or be amorphous.", "method": "Plane-wave PAW DFT in our DFT code. rev-vdW-DF2 made the structures and vibrations, from starts that learned potentials proposed, and r²SCAN+rVV10, optB88-vdW and RPBE are single points on those structures. optB88-vdW is close kin to rev-vdW-DF2, so their agreement shows little, and RPBE has no dispersion, so it binds large fragments too weakly. A star marks what is adsorbed. Each fragment is alone in its cell on a clean face, where a film that grows is crowded and rough. Energies are electronic, with no zero-point energy unless they say so. The slab is Al64Cu32, with its lowest 40 atoms held, in a cell of 1.88 nm² by 25 Å, with a dipole correction. Its k-mesh is 2×2 shifted for structures and 2×2 shifted for energies, which are extrapolated from a Gaussian smearing of 0.2 eV. Each energy had a search for lower electronic states. rev-vdW-DF2's also tested for a magnet, and the other methods have spin only where it found one. Wavenumbers are with the slab held still, so by the reduced mass the stretch of a bond to one of its atoms is too low, by up to about half where that atom is much the lighter. Reactants and products are each at their lowest found, and apart, from runs that aren't among those timed here. Atoms count as bonded within 1.22 times the sum of their covalent radii plus 0.1 Å, and hollows of different stacking aren't told apart.", "search": "The learned potential PET-MAD began 32 scans, and refined the lowest, which it also tried at 24 other places. Another learned potential climbed from 32 copies of the lowest tops. DFT tried 3 of the lowest paths, and a lower one may exist. Moves between sites and conformers are taken to be faster than the step. One calculator jumped between all these structures, which is the likely cause of any warning on its trajectory's energy.", "known_errors": ["Against 15 barriers of small molecules on Ru, Rh, Ir and NiAl, derived from measurements (three are those of functionals that match molecular beams, one of them RPBE), the mean absolute error was 0.41 eV (46% of the mean size) in rev-vdW-DF2, 0.50 (55%) in r²SCAN+rVV10, 0.35 (39%) in optB88-vdW and 0.16 (18%) in RPBE. On average rev-vdW-DF2 put the 7 from the gas 0.56 eV (77%) too low, the 5 splittings on the surface 0.29 eV (31%) too low and the 3 recombinations 0.28 eV (22%) too high. In rev-vdW-DF2, 29 differences between them of over 0.2 eV (0.87 on average) were 58% off, and 86% had the right sign. So rev-vdW-DF2 missed our pass mark (0.2 eV and 25%, with differences under 50% off and 85% right in sign). RPBE met it. Trends between faces are barely tested. No measured case had a halogen, a precursor or a large ligand, or was on Mo or a silicide.", "In all 26 whole reactions that were checked against tabulated enthalpies (of metal halides, carbonyls and RuO₄), all four methods put the way from the gaseous precursor to the film too far uphill, by a mean 1.6 to 1.9 eV a molecule (47% to 57% of the mean size). Their spread doesn't show this error, and how it's shared among the steps is unknown.", "A random 162 steps were searched again on PET-MAD alone, about three times as hard and from another seed. In rev-vdW-DF2 its top was over 0.1 eV lower (about 14% of a typical barrier) in 24, and that much higher in 11. Only 10 of the lower ones were converged saddles that lead to the products, and those were at most 0.5 eV lower.", "As a test of the program alone, VASP made r²SCAN+rVV10 single points on the same structures for 1099 steps of smaller fragments without spin. Its barriers differed from our DFT code's by a mean 0.004 eV (0.6% of their mean size), and by at most 0.03."], "outcome": "The top is a saddle that was converged on DFT's forces, with a negative curvature along its mode. DFT relaxations from its two sides gave the structures before and after it. Those could stop at 0.05 eV/Å, so either may be a shelf and no true minimum.", "top_above_the_reactants_eV": {"rev-vdW-DF2": 1.45, "r²SCAN+rVV10": 1.55, "optB88-vdW": 1.51, "RPBE": 1.39, "range": "0.16 eV, 11% of their mean size (0.10 eV without RPBE)"}, "reaction_energy_eV": {"rev-vdW-DF2": 0.85, "r²SCAN+rVV10": 0.83, "optB88-vdW": 0.97, "RPBE": 1.03, "range": "0.20 eV, 22% of their mean size (0.14 eV without RPBE)", "signs": "agree"}, "rates": {"about": "By transition-state theory, at kT/h over the highest in free energy of the top and the two sides, with no tunnelling, diffusion or count of equivalent paths. Where two fragments meet, a constant is per site, and is to be multiplied by both coverages. The adsorbate's atoms vibrate harmonically on a rigid slab, with imaginary modes and those under 50 cm⁻¹ raised to that, which understates the entropy of what is loosely bound.", "°C": [200, 300, 400], "forward": {"rev-vdW-DF2_zero_point_change_to_the_top_eV": -0.05, "rev-vdW-DF2_prefactor_over_the_top_at_300_°C_per_s": "2.2e+13", "log10_rate_constant_per_s": {"rev-vdW-DF2": [-1.7, 1.0, 2.8], "r²SCAN+rVV10": [-2.7, 0.2, 2.2], "optB88-vdW": [-2.3, 0.5, 2.4], "RPBE": [-1.0, 1.6, 3.4], "range": [1.7, 1.4, 1.2], "range_without_RPBE": [1.0, 0.8, 0.6]}}, "backward": {"rev-vdW-DF2_zero_point_change_to_the_top_eV": 0.0, "rev-vdW-DF2_prefactor_over_the_top_at_300_°C_per_s": "1.2e+13", "log10_rate_constant_per_s": {"rev-vdW-DF2": [6.6, 7.8, 8.6], "r²SCAN+rVV10": [5.4, 6.8, 7.8], "optB88-vdW": [7.3, 8.3, 9.1], "RPBE": [9.3, 10.0, 10.5], "range": [3.9, 3.2, 2.7], "range_without_RPBE": [1.9, 1.5, 1.3]}}}, "in_rev-vdW-DF2": {"apart": {"Al(hfac)Cl*": "Al to 2 Al and 1 Cu; O to 1 Al (×2); C to 1 Al", "AlCl*": "Al to 5 Al and 1 Cu", "hfac*": "O to 1 Al; C to 1 Cu; C to 1 Al; O to 2 Al; F to 1 Al"}, "along_the_path": {"before": {"eV_against_the_top_on_the_structures_mesh": -1.3, "parting_Al1–O3_Å": 1.86, "bonded": "Al to 2 Al and 1 Cu; O to 1 Al (×2); C to 1 Al"}, "top": {"eV_against_the_top_on_the_structures_mesh": 0.0, "parting_Al1–O3_Å": 3.1, "bonded": "Al to 2 Al and 1 Cu; O to 1 Al (×2); C to 1 Al"}, "after": {"eV_against_the_top_on_the_structures_mesh": -0.29, "parting_Al1–O3_Å": 5.17, "bonded": "Al to 5 Al and 1 Cu; O to 1 Al (×2); C to 1 Al"}}, "at_the_top": {"bonds_to_the_slab_Å": {"Al1–Cu(s)": [2.41], "Al1–Al(s)": [2.67, 2.85], "O3–Al(s)": [1.75], "C4–Al(s)": [2.19], "O8–Al(s)": [1.77]}, "own_bonds_Å": {"Al1–Cl2": 2.1, "O3–C4": 1.4, "C4–C5": 1.48, "C5–C7": 1.37, "C7–O8": 1.35, "C7–C9": 1.52, "C9–F10": 1.35, "C9–F11": 1.35, "C9–F12": 1.37, "C4–C13": 1.52, "C13–F14": 1.36, "C13–F15": 1.36, "C13–F16": 1.37}, "bader_charge_e": -1.98, "bader_charges_e": {"Al1": 1.17, "Cl2": -0.79, "O3": -1.32, "C4": 0.12, "C5": -0.06, "C7": 0.57, "O8": -1.34, "C9": 1.72, "F10": -0.61, "F11": -0.64, "F12": -0.65, "C13": 1.69, "F14": -0.62, "F15": -0.64, "F16": -0.65}, "work_function_eV": {"clean": 4.58, "with_it": 5.14}, "d_band_centre_of_the_bonded_atoms_when_clean_eV": -3.3, "largest_move_of_a_slab_atom_Å": 0.67, "wavenumbers_cm-1": "35 36 42 49 51 53 62 65 73 89 121 139 146 155 189 232 254 303 309 341 380 390 457 478 498 515 540 550 600 615 625 679 725 783 864 877 958 1025 1049 1065 1072 1099 1162 1169 1225 1343 1558 3078", "structure_Å": "Al1 0.00 0.00 1.39; Cl2 0.53 0.26 3.40; O3 0.38 -3.08 1.39; C4 1.07 -4.27 1.66; C5 2.47 -4.11 2.08; H6 2.88 -5.00 2.57; C7 3.34 -3.05 2.04; O8 3.11 -1.80 1.60; C9 4.65 -3.16 2.81; F10 4.54 -2.56 4.02; F11 5.05 -4.44 3.02; F12 5.67 -2.52 2.15; C13 0.31 -5.05 2.72; F14 0.32 -4.44 3.93; F15 0.83 -6.30 2.90; F16 -1.01 -5.20 2.38; Al(s) 1.00 -0.49 -1.03; Cu(s) -1.60 -0.65 -0.30; Al(s) -1.61 1.87 -0.04; Al(s) -0.62 -2.83 -0.03; Al(s) 1.26 -5.35 -0.24; Al(s) 3.57 -1.23 -0.01"}}, "notes": ["Whatever has over nine atoms other than H is in a wider cell than the rest. Each energy is taken against its own cell's clean slab."], "doubts": ["Some of these results are doubtful; see the notes after them."], "notes_on_the_results": {"doubts": ["hfac* moves an atom of the slab by 0.81 Å, so it doesn't simply lie on the face as that was cut.", "On a rigid slab the saddle has no imaginary mode, so its lowest one is left out of the rates."]}, "run_times": ["a search for a fragment's poses with the learned potential PET-MAD (112 atoms): 968 s on 16 vCPUs (AMD EPYC).", "a search for a step's saddles with the learned potential PET-MAD (112 atoms): 984 s on 16 vCPUs (AMD EPYC).", "rev-vdW-DF2 search for a saddle and its ends in our DFT code, with the learned potential PET-MAD choosing the steps, 2 runs (112 atoms): 964 to 1,394 s each on 16 vCPUs (AMD EPYC, Intel Xeon).", "rev-vdW-DF2 relaxation of a slab in our DFT code (96 atoms): 142 s on 16 vCPUs (Intel Xeon).", "rev-vdW-DF2 single point on a slab in our DFT code, with a search for lower electronic states, 3 runs (96 to 112 atoms): 40 to 336 s each on 16 vCPUs (Intel Xeon).", "r²SCAN+rVV10 single point on a slab in our DFT code, with a search for lower electronic states, 2 runs (96 to 112 atoms): 136 to 357 s each on 16 vCPUs (Intel Xeon).", "optB88-vdW single point on a slab in our DFT code, with a search for lower electronic states, 2 runs (96 to 112 atoms): 31 to 112 s each on 16 vCPUs (AMD EPYC, Intel Xeon).", "RPBE single point on a slab in our DFT code, with a search for lower electronic states, 2 runs (96 to 112 atoms): 27 to 63 s each on 16 vCPUs (AMD EPYC, Intel Xeon).", "searches for saddles and their ends with a learned potential, and not DFT (112 atoms): 35 s on one shared H100.", "rev-vdW-DF2 force constants of an adsorbate by finite differences in our DFT code, 3 runs (112 atoms): 606 to 1,165 s each on 16 vCPUs (AMD EPYC, Intel Xeon)."]}